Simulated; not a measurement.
{"formula": "Y2MgBi", "space_group": "P4/mmm", "property": "optical response and colour of a metal", "method": {"name": "r²SCAN+rVV10", "program": "dft", "known_error": "In our tests on 21 metals, its reflectance near 633 nm missed the measured one by 4 percentage points in the median, but by 19 to 28 in copper, TiN and AuAl₂, and in an earlier test by 38 in VN."}, "notes": ["The spectrum is that of independent particles, without local fields or spin–orbit coupling. The free electrons' damping isn't calculated, but taken as 0.1 eV. The transitions between bands are smeared by 0.1 eV, and their lifetimes, which would smooth peaks and dips, are left out.", "A reflectance is a flat surface's at normal incidence, and the colour is that of its mirror reflection in daylight. They and ε are means over polarisations. The film is free-standing and has that mean ε, and the sunlight is AM1.5G. The sphere is far smaller than the wavelength, and a value for a range is a mean over photon energy. The dip is the lowest clear local minimum from 390 to 750 nm, and its place is only rough.", "These are the figures of the magnetic order that is given, and can change much with that order. The plasma energy and colour can be far off if the moments are false.", "The lowest plasmon is taken as the first energy at which ε₁ rises through zero with an ε₂ under 2, or under 5 if that zero is sharp. The strongest peak of energy loss can lie far higher. Over 8 eV ε₁ often grazes zero, so the plasmon can be many eV wide, and another zero could have counted. Its energy hasn't been tested against measurement.", "The remaining notes are on the crystal's structure and ground state.", "r²SCAN+rVV10 can give a metal moments that are too large, or that the real one lacks, and can choose the wrong order."], "structure": {"cell": {"a": 4.039, "c": 6.73}, "sites": [["Y", "2g", 0, 0, 0.2543], ["Mg", "1c", 0.5, 0.5, 0], ["Bi", "1d", 0.5, 0.5, 0.5]], "relaxed_in": "r²SCAN+rVV10", "starting_structure": "a calculated one from the Alexandria database"}, "values": {"unscreened_plasma_energy_of_free_electrons_eV": 2.15, "least_unscreened_plasma_energy_over_polarisations_eV": 1.69, "polarisation_of_plasmon_and_onset": "along c", "lowest_plasmon_eV": 13.25, "interband_onset_eV": null, "reflectance_percent": {"450 nm": 53, "550 nm": 51, "633 nm": 50, "650 nm": 51}, "permittivity_at_633_nm": {"ε1": 6.6, "ε2": 21}, "dip_in_reflectance": {"wavelength_nm": 600, "reflectance_percent": 49}, "interband_ε2": {"0.5 eV": 4.9, "0.75 eV": 11, "1 eV": 18, "1.25 eV": 23, "1.5 eV": 27, "2 eV": 21, "3 eV": 13, "5 eV": 6.7}, "colour_CIELAB": {"L*": 77, "a*": -1, "b*": -2, "C*": 2}, "sunlight_absorbed_by_an_opaque_piece_percent": 49, "daylight_through_a_10_nm_film_percent": 21, "width_of_hyperbolic_range_eV": 0.0, "absorption_of_a_small_sphere_in_water_um2_per_um3": {"400 to 700 nm": 13, "700 to 1350 nm": 3.3}, "mean_interband_ε2_from_800_to_2500_nm": 17}, "ground_state": {"method": "r²SCAN+rVV10", "program": "dft", "energy_above_hull_meV_per_atom": 80, "magnetic_order": "antiferromagnetic"}, "notes_on_the_results": {"notes": ["The free electrons' plasma energy is 2.15 eV (1.7 across c and 2.8 along c). The plasmon is given for light polarised along c, where the crystal conducts best. That polarisation's ε₁ first rises through zero at 0.44 eV, but with an ε₂ of 15 that is too damped to count as a plasmon. The lowest zero that is sharp, or has little loss, is the plasmon at 13.25 eV.", "Up to 8 eV, the mean ε₂ of the transitions between bands has a local peak of 28 at 1.6 eV. For light polarised along c, the ε₂ of the transitions between bands is already over 1 at 0.3 eV, the lowest energy that is looked at, so no onset is given. A clear window, in which it stays under 1 just above the plasmon, is looked for only where the plasmon lies under 5 eV.", "At 633 nm, depending on the polarisation, it reflects 47% across c and 56% along c, a contrast of 9 points.", "The absorption of a small sphere of it in water has no strong, clear peak between 0.5 and 5 eV, but rises to 79 μm² per μm³ by 5 eV. The sphere's plasmon needs ε₁ near −3.5 and a small ε₂.", "From 2.31 eV to 3.82 eV, ε₁ is negative for one polarisation and positive for another, and that is the widest of several such stretches. But to count as hyperbolic it has to be larger in size than ε₂ in both, and no such range is 0.05 eV wide. Within that stretch it comes nearest at 3.32 eV, where ε is 4.0 + 12i across c and −4.0 + 11i along c."]}, "run_times": {"this_property": ["r²SCAN+rVV10 single point with independent-particle optics (8 atoms, 1,152 k-points, 576-point k-mesh for the optics, 130 bands, k·p interpolation between the k-points, spin-polarised): 2.1 min on 16 vCPUs (Intel Xeon)."]}}